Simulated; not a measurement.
{"property": "capture of carriers at a defect's level", "host": "wurtzite AlN", "formula": "AlN", "space_group": "P6_3mc", "defect": "Os on a site of Al", "symbol": "Os_Al", "level": "(0/-1)", "series": ["Capture at the levels of Os_Al in wurtzite AlN", "Capture at the (0/-1) level of Os_Al in wurtzite AlN, alone and with a neighbouring defect", "Capture at the (0/-1) level of defects on a site of Al in wurtzite AlN", "Capture at the (0/-1) level of Os on a cation's site, in several hosts"], "method": "Every value is calculated by DFT, and not measured, in our plane-wave PAW DFT code. Each is under its method's name: the screened hybrid HSE06; DD-r²SCAN, which is r²SCAN with a share of 1/ε∞ = 0.236 of unscreened exact exchange; the middle-range hybrid HISS; or plain r²SCAN, whose gap is too narrow. The cell has 160 sites, on r²SCAN's lattice, with one mean-value k-point and smooth cutoffs centred on 480 eV (HSE06 and HISS) and 540 eV (DD-r²SCAN and r²SCAN). Each charge's start came from a search of many sites, shapes and spins in r²SCAN and HSE06. HSE06 relaxed those starts. To find two states that a downhill path joins, one charge's structure is then given the other charge and relaxed. Each method relaxed both states at those spins, and followed each along the line through the minima, with closed shells kept unpolarised. Lower electronic states were searched for at both minima's structures, and not at the other points. The points take a looser SCF tolerance than the default, which moved a test's energy by under 0.2 meV. Where the carrier leaves its orbital on the defect, the difference of the two curves is extended as a straight line. Levels have Kumagai and Oba's correction (Phys. Rev. B 89, 195205), and count from that method's own band edges. The ions beyond the cell are added, as a second vibration that a point charge displaces, to the relaxation energies, Huang–Rhys factors, light, barriers and cross-sections. Cross-sections follow Alkauskas, Yan and Van de Walle (Phys. Rev. B 90, 075202), on each method's anharmonic curves. All take HSE06's electron–phonon coupling with the bands within 26 meV of the edge, uncorrected for the cell's charge, and a point charge's Sommerfeld factor at HSE06's harmonic mean mass. That analysis is by our own code. There is no spin–orbit coupling, dispersion term, vibrational entropy or narrowing of the gap by vibrations.", "lab_check": {"result": "This kind missed most of the marks that were set before it was compared with measurements. Only its levels passed. The figures are HSE06's, mostly for Si, Ge and GaN, and no gate oxide or silicon nitride was checked.", "levels": "Passed in HSE06 and DD-r²SCAN, and missed in the other two. 55 of 57 were found, and missed by 0.13 eV on average (10% of the gap), and by up to 0.67. DD-r²SCAN's missed by 0.13, HISS's by 0.18 and r²SCAN's by 0.28. Differences within a host missed by 0.14 eV, which is 90% of their mean size, though those over 0.2 eV had the right sign in 93% of pairs. The only three in oxides (Ga₂O₃ and ZnO) were all about 0.4 eV too shallow (34 to 71% of their depth). HSE06's gaps of GaN and AlN are 8% too narrow, and the other hybrids' 5 to 16% too wide. Oxides' gaps may be further off.", "relaxation_energies": "Missed. 20 were too large by 0.17 eV on average (53% of the measured mean), as an offset and not a factor, and the other hybrids' were larger still. In GaN about 0.07 eV of that comes from how the measured ones are defined. Changes within a host were good to 28%, and those over 0.1 eV had the right sign in 96% of pairs. Ten phonon energies were 37% too low, largely as they leave out the ions beyond the cell.", "light": "Missed. All 16 energies were too low, by 0.45 eV on average (17%; DD-r²SCAN's missed by 12% and HISS's by 11%) and by up to 1.3 in ZnO, though changes over 0.2 eV within a host all had the right sign. Ten widths in GaN were within 11% on average, but their order was unreliable.", "cross_sections": "Missed badly. 30 of 44 got a value. The 16 that release under three times their relaxation energy were off by a median factor of 10, and by up to 10⁵. The other 14 were off by a median factor of about 6,000, and by up to 10¹⁰ or more, nearly all too low, as were all 7 at attractive centres.", "barriers": "Missed. The cross-sections' own had a value for only 11, which missed by 0.02 eV on average, or as much as their size. Of the 16 classical barriers on the curves, 8 were under 0.1 eV, and the rest were 0.12 to 2.3 eV. So a high barrier or a small cross-section here doesn't show that the real capture is slow."}, "known_error": "A random sample, of 69 levels of 25 defects, was repeated in HSE06 in a cell about twice as large, at one k-point. In gaps over 2 eV the levels moved by 0.3% of the gap on average, the relaxation energies by 1.5% of their mean and the barriers by 5% of theirs. In narrower gaps those were 1.3%, 7% and 27%, the last mostly in a few cases. Cross-sections typically moved under twofold, but at worst by over 10⁵ (in Ge). By the later, fuller set of those repeats, about one in nine distances between the minima, and one in seven Huang–Rhys factors, moved by 10% or more. Searching 26 crossings in all coordinates changed their barriers by about 20% of their mean, and lowered 5 by over 0.1 eV. In a small cell, VASP's HSE06 repeated 172 sums of the two relaxation energies to 0.3% of their mean in the wider gaps, and to 0.5% in the narrower. In one more it ended in another electronic state, and was 55% higher. A barrier that rests on an extended curve is rough. Searching 47 defects again, with three times the random moves, found a state that was over 0.1 eV lower at 5 of their 154 stable charges (3%), all in oxides.", "definitions": "Q is the mass-weighted distance along the straight line from the higher charge's minimum (x = 0) to the lower's (x = 1). A charge's relaxation energy is its energy at the other's structure above its own minimum. Its phonon energy is from the cell's curvature along Q about that minimum, and its Huang–Rhys factor counts the phonons in its relaxation. A barrier on the curves is the least classical energy at which the two states meet, with the carrier at its band's edge. Tunnelling or a crossing off the line can make a real activation energy far lower, and a repulsive centre's field adds to it. Marcus's is (released − λ)²/4λ, for the mean relaxation energy λ, where the two are within twofold. A capture is inverted if it releases more than the final charge's relaxation energy. Light's energies are vertical ones, between the level and that band's edge. They're given where they lie in the gap and both charges keep the carrier on the defect, and don't show that it glows. A width is at half height, for a Gaussian. It takes one vibration along the line for all those in the cell, and so is narrower than they would give wherever soft and stiff ones both take part. A cross-section is for direct capture by many phonons alone, into one final structure, and is the coefficient over √(3kT/m), with the density-of-states mass. It leaves out capture through excited or hydrogen-like states, other vibrations, Auger capture and light, so a real one can be far larger. The carrier is taken to be in its band, though many oxides trap holes by themselves. A host's atom between the sites, with an empty site beside it, has sometimes just swung aside by about 1 Å, with its bonds whole. A small v is a vacancy.", "band_gap_eV": {"HSE06": 5.59, "DD-r²SCAN": 6.65, "HISS": 6.62, "r²SCAN": 4.91}, "level_above_valence_band_eV": {"HSE06": 3.84, "DD-r²SCAN": 4.32, "HISS": 4.29, "r²SCAN": 3.36}, "distance_between_the_minima_u½Å": {"HSE06": 1.31, "DD-r²SCAN": 1.07, "HISS": 1.25, "r²SCAN": 1.07}, "longest_move_of_an_atom_Å": {"HSE06": 0.12, "DD-r²SCAN": 0.12, "HISS": 0.12, "r²SCAN": 0.11}, "part_of_each_relaxation_energy_from_ions_beyond_the_cell_eV": 0.2, "states": [{"charge": 0, "net_spin_μB": 1, "structure_in_HSE06": "One Os lies 0.32 Å from a 4-fold site of Al, with 4 N at 2.00 to 2.14 Å.", "relaxation_energy_eV": {"HSE06": 0.71, "DD-r²SCAN": 0.71, "HISS": 0.76, "r²SCAN": 0.66}, "phonon_energy_meV": {"HSE06": 51, "DD-r²SCAN": 63, "HISS": 56, "r²SCAN": 60}, "Huang_Rhys_factor": {"HSE06": 12.0, "DD-r²SCAN": 9.9, "HISS": 12.0, "r²SCAN": 9.5}}, {"charge": -1, "net_spin_μB": 2, "structure_in_HSE06": "One Os lies 0.31 Å from a 4-fold site of Al, with 5 N at 2.11 to 2.65 Å.", "relaxation_energy_eV": {"HSE06": 0.7, "DD-r²SCAN": 0.72, "HISS": 0.76, "r²SCAN": 0.66}, "phonon_energy_meV": {"HSE06": 49, "DD-r²SCAN": 61, "HISS": 54, "r²SCAN": 57}, "Huang_Rhys_factor": {"HSE06": 12.0, "DD-r²SCAN": 10.0, "HISS": 12.0, "r²SCAN": 9.8}}], "electron_capture": {"reaction": "Os_Al(0) + e⁻ → Os_Al(-1)", "centre": "neutral", "energy_released_eV": {"HSE06": 1.75, "DD-r²SCAN": 2.33, "HISS": 2.32, "r²SCAN": 1.55}, "Marcus's_barrier_eV": {"HSE06": 0.39, "DD-r²SCAN": 0.91, "HISS": 0.8, "r²SCAN": 0.3}, "emitted_light_eV": {"HSE06": 1.05, "DD-r²SCAN": 1.61, "HISS": 1.56, "r²SCAN": 0.89}, "its_width_at_0_K_eV": {"HSE06": 0.51, "DD-r²SCAN": 0.55, "HISS": 0.54, "r²SCAN": 0.52}, "absorbed_light_that_frees_the_carrier_eV": {"HSE06": 2.46, "DD-r²SCAN": 3.04, "HISS": 3.09, "r²SCAN": 2.21}, "direct_multiphonon_cross_section_at_300_K_cm²": {"HSE06": 4.5e-20, "DD-r²SCAN": 6.4e-23, "HISS": 1.2e-22, "r²SCAN": 1.9e-19}, "its_range_among_the_hybrids_in_decades": 2.8, "in_HSE06": {"coupling_eV_per_u½Å": 0.0043, "coupling_taken_at": "Os_Al(-1)", "Sommerfeld_factor_at_300_K": 1.0, "coefficient_at_300_K_cm³_per_s": 9.6e-13, "cross_section_cm²": {"150 K": 3.5e-20, "450 K": 8.3e-20}, "its_activation_energy_near_300_K_eV": 0.03}}, "hole_capture": {"reaction": "Os_Al(-1) + h⁺ → Os_Al(0)", "centre": "attractive", "energy_released_eV": {"HSE06": 3.84, "DD-r²SCAN": 4.32, "HISS": 4.29, "r²SCAN": 3.36}, "barrier_rests_on_an_extended_curve_in": "HSE06, DD-r²SCAN, HISS and r²SCAN", "barrier_on_the_curves_eV": {"HSE06": "over 2.5", "DD-r²SCAN": "over 2.5", "HISS": "over 2.5", "r²SCAN": "over 2.5"}, "Marcus's_barrier_eV": {"HSE06": "over 2.5", "DD-r²SCAN": "over 2.5", "HISS": "over 2.5", "r²SCAN": "over 2.5"}, "emitted_light_eV": {"HSE06": 3.13, "DD-r²SCAN": 3.6, "HISS": 3.53, "r²SCAN": 2.7}, "its_width_at_0_K_eV": {"HSE06": 0.51, "DD-r²SCAN": 0.54, "HISS": 0.54, "r²SCAN": 0.52}, "absorbed_light_that_frees_the_carrier_eV": {"HSE06": 4.54, "DD-r²SCAN": 5.04, "HISS": 5.05, "r²SCAN": 4.01}, "doubts_on_the_cross_section": "In HSE06 the capture releases over three times its relaxation energy, where one vibration gives far too little, and other routes usually take over. The coupling along the line is very weak, as it is where symmetry forbids it, so other vibrations, or a band just past the edge, may carry the capture. An attractive centre often captures much faster through its hydrogen-like states.", "direct_multiphonon_cross_section_at_300_K_cm²": {"HSE06": "under 1e-24", "DD-r²SCAN": "under 1e-24", "HISS": "under 1e-24", "r²SCAN": "under 1e-24"}, "in_HSE06": {"coupling_eV_per_u½Å": 0.0003, "coupling_taken_at": "Os_Al(0)", "Sommerfeld_factor_at_300_K": 16.0}}, "agreement_between_methods": {"the_level_lies": {"in the gap's upper half": "HSE06, DD-r²SCAN, HISS and r²SCAN"}, "the_lower_barrier_on_the_curves_is": {"the electron's": "HSE06, DD-r²SCAN, HISS and r²SCAN"}, "the_electron's_capture_is": {"inverted": "HSE06, DD-r²SCAN, HISS and r²SCAN"}, "the_hole's_capture_is": {"inverted": "HSE06, DD-r²SCAN, HISS and r²SCAN"}, "range_of_λ_among_the_hybrids_as_percent_of_its_mean": 8}, "atoms_in_HSE06": {"orbital_that_takes_the_carrier": "By Löwdin's projections at x = 0.5 and one k-point, which can make like atoms differ, it has 55% on Os1 (mostly d), 9% on N3 (mostly p), 9% on N2 (mostly p) and 6% on N1 (mostly p), and 1% on the half of the atoms that is furthest from the defect.", "bonds_and_near_distances_that_change_most_Å_from_0_to_-1": ["N1–Os1 1.998 → 2.110", "N3–Os1 2.037 → 2.118", "N2–Os1 2.037 → 2.116", "N2–Al3 1.880 → 1.821", "N3–Al2 1.880 → 1.821", "N1–Al1 1.857 → 1.818"], "columns": "atom | place at x = 0, in Å from the defect's middle | move to x = 1, in Å | moments at x = 0 and 1, in μB | Bader charges likewise", "nearest_atoms": ["Os1 | 0.00 0.00 0.00 | 0.00 -0.07 0.00 | 0.64 1.31 | 1.08 0.72", "N1 | 0.00 1.97 -0.32 | 0.00 0.05 0.00 | 0.04 0.09 | -2.17 -2.25", "N2 | 1.68 -1.11 -0.31 | 0.12 -0.03 -0.01 | 0.07 0.10 | -2.14 -2.25", "N3 | -1.68 -1.11 -0.31 | -0.12 -0.02 -0.02 | 0.07 0.10 | -2.14 -2.26", "N4 | 0.00 -0.07 2.14 | 0.00 -0.01 0.03 | 0.01 0.02 | -2.16 -2.21", "Al1 | -1.59 2.67 0.33 | 0.01 -0.03 -0.01 | 0.01 0.03 | 2.48 2.48", "Al2 | -3.13 -0.09 0.32 | -0.01 0.01 0.00 | 0.01 0.03 | 2.48 2.48", "Al3 | 3.13 -0.09 0.32 | 0.01 0.01 0.00 | 0.01 0.03 | 2.48 2.48"]}, "curves_in_HSE06": {"columns": "x | Q in u½Å | the cell's energy in eV above its own minimum, of Os_Al(0) | of Os_Al(-1). Brackets mark a point that the curve leaves out, as one charge's electrons are changing their state there or before it, and a dash one that wasn't obtained.", "points": ["-2.10 | -2.75 | 2.613 | (4.911)", "-1.56 | -2.05 | 1.411 | 3.401", "-1.04 | -1.37 | 0.609 | 2.135", "-0.52 | -0.68 | 0.146 | 1.164", "0.00 | 0.00 | 0.000 | 0.501", "0.25 | 0.33 | 0.033 | 0.281", "0.50 | 0.66 | 0.131 | 0.124", "0.75 | 0.98 | 0.291 | 0.031", "1.00 | 1.31 | 0.511 | 0.000", "1.53 | 2.01 | (1.142) | 0.137", "2.12 | 2.78 | – | 0.593", "2.73 | 3.58 | – | 1.391", "3.39 | 4.44 | – | 2.587"]}, "host_crystal": {"primitive_cell_Å": ["3.1071 0.0000 0.0000", "-1.5536 2.6908 0.0000", "0.0000 0.0000 4.9789"], "supercell_matrix": [[-4, 0, 0], [1, -2, 2], [2, 5, 0]], "nearest_image_Å": 12.4, "means_over_directions_in_r²SCAN": {"optical_permittivity": 4.24, "static_permittivity": 8.23, "mean_longitudinal_optical_phonon_meV": 113}, "masses_of_one_band_and_valley_in_HSE06": {"electron": {"density_of_states": 0.3, "harmonic_mean": 0.3}, "hole": {"density_of_states": 1.6, "harmonic_mean": 0.64}}}, "run_times": ["HSE06 relaxation and search for lower electronic states in our DFT code, 3 runs (160 atoms): 30 to 40 s each on one H100.", "HSE06 in our DFT code: both charges' relaxations, the points of both curves, and the searches for lower electronic states (160 atoms): 216 s on one H100.", "HSE06 relaxation of the perfect supercell, and band edges in the primitive cell, in our DFT code (160 atoms): 16 s on one H200.", "HSE06 electron–phonon couplings with the band edges in our DFT code (160 atoms): 118 s on one H100.", "DD-r²SCAN in our DFT code: both charges' relaxations, the points of both curves, and the searches for lower electronic states (160 atoms): 338 s on one H100.", "DD-r²SCAN relaxation of the perfect supercell, and band edges in the primitive cell, in our DFT code (160 atoms): 15 s on one H200.", "HISS in our DFT code: both charges' relaxations, the points of both curves, and the searches for lower electronic states (160 atoms): 382 s on one H100.", "HISS relaxation of the perfect supercell, and band edges in the primitive cell, in our DFT code (160 atoms): 34 s on one H200.", "r²SCAN in our DFT code: both charges' relaxations, the points of both curves, and the searches for lower electronic states (160 atoms): 579 s on 32 vCPUs (AMD EPYC).", "r²SCAN relaxation of the perfect supercell, and band edges in the primitive cell, in our DFT code (160 atoms): 20 s on one H200."]}